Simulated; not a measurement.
{"series": "Ions by the loss of OMe2 from MH3(OMe2), in the gas", "what_changes": "the central atom, M", "about": "These values are gathered from the members' own records, and the series may have further members that aren't given here. A pair of members is compared in the methods that have both. The methods disagree on it if two put it in opposite orders, each by more than any stated margin, and it's otherwise too close to tell if one is within that margin. Signs are counted likewise. A percentage is null where the mean size is within the margin. Agreement between methods doesn't show that they're right.", "quantities": [{"quantity": "the threshold at 0 K of dissociative ionisation, in eV", "methods_and_checks": ["A threshold is the least energy that an electron has to bring for the parts at rest, with no barrier or resonance calculated, and a negative one means that the step gives out energy. Single points in PySCF, in a triple-zeta basis with diffuse functions (quadruple zeta for CCSD(T)), on ωB97X-D3(BJ) structures, with a shared spin–orbit shift and, unless the value is vertical, zero-point energy. A member may never have been made. Each ion has the lowest form that any start reached. Other isomers weren't searched for, and may lie lower. The check that follows covers only the members that are marked as within it. On 16 measured thresholds of dissociative ionisation (of halomethanes, three hydrides and three carbonyls), ωB97M-V is off by a mean of 0.25 eV (2.1%), which passes the limit of 3% that was set beforehand, as do its trends."], "members": [{"member": "e⁻ + BH3(OMe2) → BH3⁺ + Me2O + 2 e⁻", "ωB97M-V": 12.65, "PBE0-D3(BJ)": 12.56, "r²SCAN-D4": 12.53, "B2GP-PLYP-D3(BJ)": 12.58, "CCSD(T)": 12.78}, {"member": "e⁻ + AlH3(OMe2) → AlH3⁺ + Me2O + 2 e⁻", "ωB97M-V": 11.34, "PBE0-D3(BJ)": 11.17, "r²SCAN-D4": 11.17, "B2GP-PLYP-D3(BJ)": 11.29, "CCSD(T)": 11.46}, {"member": "e⁻ + GaH3(OMe2) → GaH3⁺ (as loosely held pieces) + Me2O + 2 e⁻", "note": "GaH3⁺ has 1 stretched or broken Ga–H bond (2.17 Å). Without the long bond, its pieces are GaH2 (Hirshfeld charge +0.82) and H (Hirshfeld charge +0.18). So this value isn't comparable with an intact ion's.", "ωB97M-V": 10.88, "PBE0-D3(BJ)": 10.7, "r²SCAN-D4": 10.83, "B2GP-PLYP-D3(BJ)": 10.81, "CCSD(T)": 10.98}, {"member": "e⁻ + InH3(OMe2) → InH3⁺ (as loosely held pieces) + Me2O + 2 e⁻", "note": "InH3⁺ has 1 stretched or broken In–H bond (2.45 Å). Without the long bond, its pieces are InH2 (Hirshfeld charge +0.85) and H (Hirshfeld charge +0.15). So this value isn't comparable with an intact ion's.", "ωB97M-V": 10.22, "PBE0-D3(BJ)": 9.99, "r²SCAN-D4": 10.09, "B2GP-PLYP-D3(BJ)": 10.08, "CCSD(T)": 10.23}], "agreement": {"margin": 0.05, "all methods": {"on_each_member's_sign": {"agree": 4, "disagree": 0}, "on_each_pair's_order": {"agree": 6, "disagree": 0}}, "PBE0-D3(BJ) against ωB97M-V": {"on_each_member's_sign": {"agree": 4, "disagree": 0}, "on_each_pair's_order": {"agree": 6, "disagree": 0}, "mean_difference": -0.168, "mean_absolute_difference_as_percent_of_the_mean_size": 1.5, "mean_absolute_difference_in_changes_between_members_as_percent_of_their_mean_size": 5.5}, "r²SCAN-D4 against ωB97M-V": {"on_each_member's_sign": {"agree": 4, "disagree": 0}, "on_each_pair's_order": {"agree": 6, "disagree": 0}, "mean_difference": -0.118, "mean_absolute_difference_as_percent_of_the_mean_size": 1.0, "mean_absolute_difference_in_changes_between_members_as_percent_of_their_mean_size": 4.8}, "B2GP-PLYP-D3(BJ) against ωB97M-V": {"on_each_member's_sign": {"agree": 4, "disagree": 0}, "on_each_pair's_order": {"agree": 6, "disagree": 0}, "mean_difference": -0.0825, "mean_absolute_difference_as_percent_of_the_mean_size": 0.7, "mean_absolute_difference_in_changes_between_members_as_percent_of_their_mean_size": 3.5}, "CCSD(T) against ωB97M-V": {"on_each_member's_sign": {"agree": 4, "disagree": 0}, "on_each_pair's_order": {"agree": 6, "disagree": 0}, "mean_difference": 0.09, "mean_absolute_difference_as_percent_of_the_mean_size": 0.8, "mean_absolute_difference_in_changes_between_members_as_percent_of_their_mean_size": 4.9}}}, {"quantity": "the threshold at 0 K of dissociative attachment, with the electron on what remains, in eV", "methods_and_checks": ["A threshold is the least energy that an electron has to bring for the parts at rest, with no barrier or resonance calculated, and a negative one means that the step gives out energy. Single points in PySCF, in a triple-zeta basis with diffuse functions (quadruple zeta for CCSD(T)), on ωB97X-D3(BJ) structures, with a shared spin–orbit shift and, unless the value is vertical, zero-point energy. A member may never have been made. Each ion has the lowest form that any start reached. Other isomers weren't searched for, and may lie lower. Thresholds of attachment aren't checked against measurements."], "members": [{"member": "e⁻ + AlH3(OMe2) → AlH3⁻ + Me2O", "ωB97M-V": 0.71, "PBE0-D3(BJ)": 0.46, "r²SCAN-D4": 0.44, "B2GP-PLYP-D3(BJ)": 0.7, "CCSD(T)": 0.63}, {"member": "e⁻ + GaH3(OMe2) → GaH3⁻ + Me2O", "ωB97M-V": 0.38, "PBE0-D3(BJ)": 0.25, "r²SCAN-D4": 0.23, "B2GP-PLYP-D3(BJ)": 0.46, "CCSD(T)": 0.4}, {"member": "e⁻ + InH3(OMe2) → InH3⁻ + Me2O", "ωB97M-V": 0.06, "PBE0-D3(BJ)": -0.06, "r²SCAN-D4": -0.08, "B2GP-PLYP-D3(BJ)": 0.13, "CCSD(T)": 0.06}], "agreement": {"margin": 0.05, "all methods": {"on_each_member's_sign": {"agree": 2, "disagree": 1}, "on_each_pair's_order": {"agree": 3, "disagree": 0}}, "PBE0-D3(BJ) against ωB97M-V": {"on_each_member's_sign": {"agree": 2, "disagree": 1}, "on_each_pair's_order": {"agree": 3, "disagree": 0}, "mean_difference": -0.167, "mean_absolute_difference_as_percent_of_the_mean_size": 43.5, "mean_absolute_difference_in_changes_between_members_as_percent_of_their_mean_size": 20.0}, "r²SCAN-D4 against ωB97M-V": {"on_each_member's_sign": {"agree": 2, "disagree": 1}, "on_each_pair's_order": {"agree": 3, "disagree": 0}, "mean_difference": -0.187, "mean_absolute_difference_as_percent_of_the_mean_size": 48.7, "mean_absolute_difference_in_changes_between_members_as_percent_of_their_mean_size": 20.0}, "B2GP-PLYP-D3(BJ) against ωB97M-V": {"on_each_member's_sign": {"agree": 3, "disagree": 0}, "on_each_pair's_order": {"agree": 3, "disagree": 0}, "mean_difference": 0.0467, "mean_absolute_difference_as_percent_of_the_mean_size": 13.9, "mean_absolute_difference_in_changes_between_members_as_percent_of_their_mean_size": 13.8}, "CCSD(T) against ωB97M-V": {"on_each_member's_sign": {"agree": 3, "disagree": 0}, "on_each_pair's_order": {"agree": 3, "disagree": 0}, "mean_difference": -0.02, "mean_absolute_difference_as_percent_of_the_mean_size": 8.7, "mean_absolute_difference_in_changes_between_members_as_percent_of_their_mean_size": 15.4}}}]}